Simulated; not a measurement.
{"formula": "V6CoPd", "space_group": "Pm-3", "property": "orbital make-up of the electronic states", "method": {"name": "r²SCAN, with Löwdin's projections of the states", "program": "our DFT code", "known_error": "In our tests on 61 crystals, our DFT code and VASP agreed within 0.05 eV on a centre and 1 point on a share nine times in ten, but another choice of orbitals often changes a share by 10 to 60% of itself, and typically moves a centre by 0.1 eV, or by 0.3 for an early metal's d and 0.7 for a metal's p."}, "notes": ["Our DFT code projects the states on free atoms' orbitals, made orthogonal by Löwdin's method, and our own script averages over energy, so counts and shares are approximate.", "A shell's centre is the mean energy of the middle 80% of its filled states, over all its element's atoms, and its marks are the means around their 10% and 90% points. Its count includes its share of the bonds, so a formally empty shell has one too.", "Energies are from the Fermi level, and states are counted down to −12 eV, or −17 for V 3d. A shell may have gaps between its marks, so its centre is a mean and needn't be a level. Weight in a distant band can pull a mark far out, and the centre too.", "Densities of states are of both spins, and are converged to about 5%, except beside narrow peaks and in dips. Those at the Fermi level are averaged over about 0.1 eV, so beside a steep edge they take in its tail.", "The rest of the states lies in shells that aren't named, such as most elements' outer s, or in no orbital, as between the atoms. Most metals' empty p shells aren't projected on, so their neighbours' counts and shares take in part of that weight.", "The remaining notes are on the crystal's structure and ground state.", "r²SCAN puts the magnetic metals Cr, Fe and Co too low in energy beside many of their compounds, so one that has been made can seem unstable, most of all where that element is among its competing phases.", "r²SCAN can give a metal moments that are too large, or that the real one lacks, and can choose the wrong order."], "values": {"filled_shells": {"V 3d": {"electrons_per_atom": 4.0, "centre_eV": -1.81, "lower_mark_eV": -4.1, "upper_mark_eV": -0.5}, "Co 3d": {"electrons_per_atom": 7.8, "centre_eV": -2.4, "lower_mark_eV": -3.4, "upper_mark_eV": -0.9}, "Pd 4d": {"electrons_per_atom": 9.0, "centre_eV": -4.86, "lower_mark_eV": -5.4, "upper_mark_eV": -3.0}}, "states_at_the_fermi_level_per_eV_per_atom": 0.97, "mean_states_per_eV_per_atom_in_ranges_from_the_fermi_level": {"−1.5 to 0 eV": 1.17, "−0.3 to 0 eV": 0.64, "0 to 0.3 eV": 1.62, "0 to 1.5 eV": 1.14}, "shares_at_the_fermi_level_percent": {"V 3d": 80, "Co 3d": 8, "Pd 4d": 5, "the rest": 6}, "states_at_the_fermi_level_per_eV_per_atom_of_its_element": {"V 3d": 1.04, "Co 3d": 0.65, "Pd 4d": 0.39}}, "structure": {"cell": {"a": 4.705}, "sites": [["V", "6f", 0.2437, 0, 0.5], ["Co", "1a", 0, 0, 0], ["Pd", "1b", 0.5, 0.5, 0.5]], "relaxed_in": "r²SCAN", "starting_structure": "a calculated one, made by putting other elements into a structure from the Materials Project or the Crystallography Open Database and relaxing it with the learned potential PET-OMat"}, "ground_state": {"method": "r²SCAN", "program": "our DFT code", "energy_above_hull_meV_per_atom": 26, "magnetic_order": "ferromagnetic"}, "notes_on_the_results": {"notes": ["Within 1.5 eV of the Fermi level the density of states, per eV and atom and averaged over about 0.1 eV, is highest (1.98) at the lower end of that range. Within 1.5 eV of the Fermi level it is lowest (0.62) at +1.15 eV."]}, "run_times": {"this_property": ["Our DFT code, r²SCAN single point with density of states (8 atoms, 8×8×8 k-mesh, 14×14×14 k-mesh for the density of states, spin-polarised): 23 s on 16 vCPUs (AMD EPYC)."]}}